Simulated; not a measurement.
{"formula": "BaPd2InSn", "space_group": "P4/nmm", "property": "Bader charges", "method": {"name": "r²SCAN, with Bader's analysis of the density", "program": "our DFT code", "known_error": "In our tests on over 100 crystals, our DFT code's and VASP's mean charges of an element differed by 0.01 e in the median, and by about 0.3 e at most, in perchlorates, where our DFT code's match a calculation with all the electrons."}, "notes": ["Sites are numbered by element in the order of the structure's list, and are given only where an element's atoms differ by 0.05 e or more.", "A Bader charge is not an oxidation state: in a salt it's usually smaller, and in an alloy it also counts how the atoms share the space.", "Our own script averages the atoms' charges, and gives any maximum of the density on a bond between two like atoms of a non-metal or metalloid to those atoms.", "Electrons between the atoms, as in an electride, count as an atom's unless the density has a maximum there.", "The values leave out spin–orbit coupling."], "caution": "The crystal's structure or ground state is in some doubt; see the notes after the results.", "structure": {"origin_choice": 2, "cell": {"a": 4.818, "c": 10.622}, "sites": [["Ba", "2c", 0.25, 0.25, 0.241], ["Pd", "2a", 0.75, 0.25, 0], ["Pd", "2c", 0.25, 0.25, 0.6236], ["In", "2c", 0.25, 0.25, 0.8826], ["Sn", "2b", 0.75, 0.25, 0.5]], "relaxed_in": "r²SCAN", "starting_structure": "a calculated one from the Open Quantum Materials Database"}, "values": {"mean_charges_e": {"Ba": 1.29, "Pd": -0.86, "In": 0.27, "Sn": 0.16}, "charges_of_unlike_sites_e": {"Pd1": -0.78, "Pd2": -0.94}, "mean_basin_volumes_Å3": {"Ba": 26.6, "Pd": 24.7, "In": 22.6, "Sn": 24.8}}, "ground_state": {"method": "r²SCAN", "program": "our DFT code", "energy_above_hull_meV_per_atom": 31, "magnetic_order": "none"}, "notes_on_the_results": {"notes": ["The remaining notes are on the crystal's structure and ground state.", "Another structure of this formula, one from OQMD in space group P4/nmm too but with its atoms arranged differently, lies 23 meV per atom below the crystal."]}, "run_times": {"this_property": ["Our DFT code, r²SCAN single point with Bader charges (10 atoms, 384 k-points): 26 s on 4 vCPUs (AMD EPYC)."]}}